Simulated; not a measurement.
{"formula": "TlPuVCl6", "space_group": "P-31c", "property": "effective masses", "method": {"name": "r²SCAN+U+rVV10 without spin–orbit coupling or phonons, as the bare bands' conductivity masses, averaged over each edge's carriers at 300 K", "program": "The DFT code and BoltzTraP2 26.3.1"}, "notes": ["A carrier's mass is the harmonic mean over directions.", "The distance to the next band is the least at one k-point, among the states within 0.1 eV of the edge.", "The masses are averaged over magnetic domains.", "The moments are held in their order, which a real crystal may have lost at 300 K. Another order, even of nearly the same energy, can halve or double a heavy mass.", "Values are capped at 50 mₑ. A heavier mass is only rough, and the interpolation's noise can make it far too light.", "These masses can depend strongly on the U, and with the same U two codes differed by a quarter in one of our tests. Real carriers in such a crystal may hop as small polarons, which are left out.", "In reality an actinide's 5f bands are much changed by spin–orbit coupling and by correlation, which are left out, so the figures for any edge that is made of them are only a rough guide.", "The remaining notes are on the crystal's structure and ground state.", "A partly filled 5f shell has several states in r²SCAN, and a calculation can end in one that is up to 0.1 eV per atom above the lowest, with another gap and another ranking of the magnetic orders.", "r²SCAN puts the filled 5f levels of plutonium too high and the empty ones too low, so the real gap may be much wider than r²SCAN's, as it was by 1.5 to 2 eV in our tests of three dioxides.", "With spin–orbit coupling a gap in r²SCAN+U+rVV10 is usually too narrow, so it needn't be nearer the real one than the gap without.", "r²SCAN+U+rVV10 can choose the wrong magnetic order, or give one to a crystal that really has none."], "caution": "Some of these results are doubtful; see the notes after them.", "structure": {"cell": {"a": 6.801, "c": 13.46}, "sites": [["Tl", "2b", 0, 0, 0], ["Pu", "2c", "1/3", "2/3", 0.25], ["V", "2d", "2/3", "1/3", 0.25], ["Cl", "12i", 0.0255, 0.3802, 0.641]], "relaxed_in": "r²SCAN+U+rVV10 (U = 1 eV on V)", "starting_structure": "a calculated one from the Alexandria database"}, "values": {"electron_mass_mₑ": "over 50", "electron_masses_by_direction_mₑ": {"in the ab plane": "over 50", "along c": "over 50"}, "electron_density_of_states_mass_mₑ": 21, "effective_density_of_conduction_states_at_300_K_per_cm3": 2.4e+21, "distance_to_the_next_conduction_band_of_its_spin_eV": 0.0, "hole_mass_mₑ": "over 50", "hole_masses_by_direction_mₑ": {"in the ab plane": "over 50", "along c": "over 50"}, "hole_density_of_states_mass_mₑ": 22, "effective_density_of_valence_states_at_300_K_per_cm3": 2.6e+21, "distance_to_the_next_valence_band_of_its_spin_eV": 0.0}, "ground_state": {"method": "r²SCAN+U+rVV10", "program": "dft", "energy_above_hull_meV_per_atom": 66, "magnetic_order": "antiferromagnetic"}, "notes_on_the_results": {"notes": ["Electrons: 150 mₑ in the ab plane and 7500 along c, with a harmonic mean of 220. Their density-of-states mass, with all bands and valleys, is 21.2 mₑ. Two bands of one spin meet at the edge, to within 5 meV.", "Holes: 150 mₑ in the ab plane and 340 along c, with a harmonic mean of 180. Their density-of-states mass, with all bands and valleys, is 21.9 mₑ. At the edge's own wavevector, the next band of its spin lies 0.01 eV lower. Among the states within 0.1 eV of the edge, that vertical distance falls to zero.", "The gap of these bands, 1.14 eV, is well under HSE06's, 2.75, so their edges may be other states than the real ones, or have other shapes.", "The magnetic cell is twice as large as the crystal's primitive cell. That folds the bands, so the next band can be the same one, brought from another wavevector.", "The remaining notes are on the crystal's structure and ground state.", "The ground state's moments on plutonium are the spins alone, without the orbital moments that spin–orbit coupling brings. The real moments on plutonium, and their order, may be quite different, or they may vanish.", "In its magnetic order, a distortion strains the crystal by up to 0.7% and shifts atoms by up to 0.03 Å, which is averaged out in the structure that is given.", "The ground state's band edges weren't searched for again with spin–orbit coupling, so its gap with that may be too wide."], "on_the_method": {"known_error": "We have no test on magnets or on bands as narrow as its electrons' and holes', whose masses depend strongly on the functional and the U, and whose real carriers often hop as small polarons."}}, "run_times": {"this_property": ["r²SCAN+U+rVV10 single point with band energies, 7 runs (36 atoms, 54 k-points, spin-polarised): from 1.9 min (bands at 20 k-points) to 13 min (bands at 160 k-points) on 16 vCPUs, summing to 50 min.", "BoltzTraP2, band interpolation and Boltzmann transport (36 atoms, 32 bands, 20 irreducible k-points): 5 s on 4 vCPUs (AMD EPYC).", "Together these used 13 vCPU-hours."]}}